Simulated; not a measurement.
{"series": "Permittivity and gap: perovskite ASnO₃, as a (001) film at −1% biaxial strain", "what_changes": "A", "about": "These values are gathered from the members' own records, and the series may have further members that aren't given here. A pair of members is compared in the methods that have both. The methods disagree on it if two put it in opposite orders, each by more than any stated margin, and it's otherwise too close to tell if one is within that margin. Signs are counted likewise. A percentage is null where the mean size is within the margin. Agreement between methods doesn't show that they're right.", "quantities": [{"quantity": "1000 over the static permittivity normal to the film", "methods_and_checks": ["DFT in VASP at 0 K, in small ordered cells, from structures that the learned potential PET-MAD proposed. Each functional has its own relaxations. A ferroelectric cell's permittivity is that of one frozen domain. So a dopant or strain that makes it more polar can lower it here, and yet raise it at room temperature, by bringing the Curie point nearer. No such permittivity has a check against measurements. Of the checks against measurements that bear on such cells, r²SCAN+rVV10 passed 2 and missed 1, as the members' records say."], "members": [{"member": "Ba", "note": "Its own record lists a doubt.", "r²SCAN+rVV10": 51.7, "PBEsol": 46.8, "LDA": 49.4}, {"member": "Sr", "r²SCAN+rVV10": 61.0, "PBEsol": 57.7, "LDA": 61.9}], "agreement": {"margin": 0.6, "all methods": {"on_each_member's_sign": {"agree": 2, "disagree": 0}, "on_each_pair's_order": {"agree": 1, "disagree": 0}}, "PBEsol against r²SCAN+rVV10": {"on_each_member's_sign": {"agree": 2, "disagree": 0}, "on_each_pair's_order": {"agree": 1, "disagree": 0}, "mean_difference": -4.1, "mean_absolute_difference_as_percent_of_the_mean_size": 7.3, "mean_absolute_difference_in_changes_between_members_as_percent_of_their_mean_size": 17.2}, "LDA against r²SCAN+rVV10": {"on_each_member's_sign": {"agree": 2, "disagree": 0}, "on_each_pair's_order": {"agree": 1, "disagree": 0}, "mean_difference": -0.7, "mean_absolute_difference_as_percent_of_the_mean_size": 2.8, "mean_absolute_difference_in_changes_between_members_as_percent_of_their_mean_size": 34.4}}}, {"quantity": "1000 over the mean static permittivity", "methods_and_checks": ["DFT in VASP at 0 K, in small ordered cells, from structures that the learned potential PET-MAD proposed. Each functional has its own relaxations. A ferroelectric cell's permittivity is that of one frozen domain. So a dopant or strain that makes it more polar can lower it here, and yet raise it at room temperature, by bringing the Curie point nearer. No such permittivity has a check against measurements. Of the checks against measurements that bear on such cells, r²SCAN+rVV10 passed 2 and missed 1, as the members' records say."], "members": [{"member": "Ba", "note": "Its own record lists a doubt.", "r²SCAN+rVV10": 56.4, "PBEsol": 50.4, "LDA": 53.2}, {"member": "Sr", "r²SCAN+rVV10": 64.5, "PBEsol": 60.5, "LDA": 64.5}], "agreement": {"margin": 0.6, "all methods": {"on_each_member's_sign": {"agree": 2, "disagree": 0}, "on_each_pair's_order": {"agree": 1, "disagree": 0}}, "PBEsol against r²SCAN+rVV10": {"on_each_member's_sign": {"agree": 2, "disagree": 0}, "on_each_pair's_order": {"agree": 1, "disagree": 0}, "mean_difference": -5.0, "mean_absolute_difference_as_percent_of_the_mean_size": 8.3, "mean_absolute_difference_in_changes_between_members_as_percent_of_their_mean_size": 24.7}, "LDA against r²SCAN+rVV10": {"on_each_member's_sign": {"agree": 2, "disagree": 0}, "on_each_pair's_order": {"agree": 1, "disagree": 0}, "mean_difference": -1.6, "mean_absolute_difference_as_percent_of_the_mean_size": 2.6, "mean_absolute_difference_in_changes_between_members_as_percent_of_their_mean_size": 39.5}}}, {"quantity": "the permittivity between fields of ±1 MV/cm normal to the film", "methods_and_checks": ["DFT in VASP at 0 K, in small ordered cells, from structures that the learned potential PET-MAD proposed. Each functional has its own relaxations. For such cells it has no check against measurements."], "members": [{"member": "Ba", "note": "Its own record lists a doubt.", "r²SCAN+rVV10": 19.3, "PBEsol": 21.3, "LDA": 20.2}, {"member": "Sr", "r²SCAN+rVV10": 16.4, "PBEsol": 17.3, "LDA": 16.1}], "agreement": {"margin": 0.6, "all methods": {"on_each_member's_sign": {"agree": 2, "disagree": 0}, "on_each_pair's_order": {"agree": 1, "disagree": 0}}, "PBEsol against r²SCAN+rVV10": {"on_each_member's_sign": {"agree": 2, "disagree": 0}, "on_each_pair's_order": {"agree": 1, "disagree": 0}, "mean_difference": 1.45, "mean_absolute_difference_as_percent_of_the_mean_size": 8.1, "mean_absolute_difference_in_changes_between_members_as_percent_of_their_mean_size": 37.9}, "LDA against r²SCAN+rVV10": {"on_each_member's_sign": {"agree": 2, "disagree": 0}, "on_each_pair's_order": {"agree": 1, "disagree": 0}, "mean_difference": 0.3, "mean_absolute_difference_as_percent_of_the_mean_size": 3.4, "mean_absolute_difference_in_changes_between_members_as_percent_of_their_mean_size": 41.4}}}, {"quantity": "the gap, in eV", "methods_and_checks": ["DFT in VASP at 0 K, in small ordered cells, from structures that the learned potential PET-MAD proposed. Each functional has its own relaxations, but for the hybrids and any G₀W₀, which are on the r²SCAN+rVV10 structures. Of the checks against measurements that bear on such cells, HSE06 passed 1 and missed none, as the members' records say."], "members": [{"member": "Ba", "note": "Its own record lists a doubt.", "r²SCAN+rVV10": 1.79, "PBEsol": 1.16, "LDA": 1.43, "HSE06": 2.81, "dielectric-dependent hybrid": 3.12, "G₀W₀": 2.92}, {"member": "Sr", "r²SCAN+rVV10": 2.78, "PBEsol": 2.1, "LDA": 2.36, "HSE06": 3.75, "dielectric-dependent hybrid": 4.29}], "agreement": {"margin": 0.02, "all methods": {"on_each_member's_sign": {"agree": 2, "disagree": 0}, "on_each_pair's_order": {"agree": 1, "disagree": 0}}, "PBEsol against r²SCAN+rVV10": {"on_each_member's_sign": {"agree": 2, "disagree": 0}, "on_each_pair's_order": {"agree": 1, "disagree": 0}, "mean_difference": -0.655, "mean_absolute_difference_as_percent_of_the_mean_size": 28.7, "mean_absolute_difference_in_changes_between_members_as_percent_of_their_mean_size": 5.1}, "LDA against r²SCAN+rVV10": {"on_each_member's_sign": {"agree": 2, "disagree": 0}, "on_each_pair's_order": {"agree": 1, "disagree": 0}, "mean_difference": -0.39, "mean_absolute_difference_as_percent_of_the_mean_size": 17.1, "mean_absolute_difference_in_changes_between_members_as_percent_of_their_mean_size": 6.1}, "HSE06 against r²SCAN+rVV10": {"on_each_member's_sign": {"agree": 2, "disagree": 0}, "on_each_pair's_order": {"agree": 1, "disagree": 0}, "mean_difference": 0.995, "mean_absolute_difference_as_percent_of_the_mean_size": 43.5, "mean_absolute_difference_in_changes_between_members_as_percent_of_their_mean_size": 5.1}, "dielectric-dependent hybrid against r²SCAN+rVV10": {"on_each_member's_sign": {"agree": 2, "disagree": 0}, "on_each_pair's_order": {"agree": 1, "disagree": 0}, "mean_difference": 1.42, "mean_absolute_difference_as_percent_of_the_mean_size": 62.1, "mean_absolute_difference_in_changes_between_members_as_percent_of_their_mean_size": 18.2}}}]}